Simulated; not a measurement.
{"formula": "C5H7CdCl2NO2", "space_group": "P2_12_12_1", "property": "effective masses", "method": {"name": "r²SCAN+rVV10 without spin–orbit coupling or phonons, as the bare bands' conductivity masses, averaged over each edge's carriers at 300 K", "program": "The DFT code and BoltzTraP2 26.3.1"}, "notes": ["A carrier's mass is the harmonic mean over directions.", "The distance to the next band is the least at one k-point, among the states within 0.1 eV of the edge.", "A density-of-states mass gives the effective density of states at 300 K, and can lie under the conductivity mass where a band isn't parabolic.", "Values are capped at 50 mₑ. A heavier mass is only rough, and the interpolation's noise can make it far too light.", "Coordinates of k are in the reciprocal axes of the conventional cell.", "The remaining notes are on the crystal's structure and ground state.", "The gap in r²SCAN+rVV10 is typically 20 to 30% too narrow, by our tests."], "caution": "Some of these results are doubtful; see the notes after them.", "values": {"electron_mass_mₑ": 20, "electron_masses_by_direction_mₑ": {"along b": 14, "along a": 18, "along c": 41}, "electron_density_of_states_mass_mₑ": 13, "effective_density_of_conduction_states_at_300_K_per_cm3": 1.2e+21, "conduction_bottom_at": "near k = (0.27, 0, 0)", "distance_to_the_next_conduction_band_eV": 0.0, "hole_mass_mₑ": 2.3, "hole_masses_by_direction_mₑ": {"along b": 0.78, "along a": 34, "along c": "over 50"}, "hole_density_of_states_mass_mₑ": 6.7, "effective_density_of_valence_states_at_300_K_per_cm3": 4.4e+20, "valence_top_at": "zone-boundary point k = (0.5, 0, 0)", "distance_to_the_next_valence_band_eV": 0.0}, "structure": {"cell": {"a": 6.221, "b": 7.365, "c": 19.024}, "sites": [["N", "4a", 0.131, 0.0876, 0.3653], ["H", "4a", 0.0012, 0.715, 0.4547], ["H", "4a", 0.0362, 0.5588, 0.2583], ["H", "4a", 0.0622, 0.8274, 0.3325], ["H", "4a", 0.0523, 0.9313, 0.5555], ["H", "4a", 0.1328, 0.3831, 0.2923], ["H", "4a", 0.1523, 0.2519, 0.5286], ["H", "4a", 0.2021, 0.3438, 0.4018], ["Cd", "4a", 0.006, 0.4241, 0.7501], ["C", "4a", 0.0462, 0.8552, 0.4462], ["C", "4a", 0.0769, 0.9137, 0.378], ["C", "4a", 0.0731, 0.9755, 0.5016], ["C", "4a", 0.1298, 0.1542, 0.4867], ["C", "4a", 0.158, 0.2083, 0.4181], ["O", "4a", 0.1493, 0.5157, 0.2904], ["O", "4a", 0.1618, 0.1416, 0.2992], ["Cl", "4a", 0.0685, 0.6771, 0.6561], ["Cl", "4a", 0.1598, 0.1721, 0.6692]], "relaxed_in": "r²SCAN+rVV10", "starting_structure": "a measured one from the Crystallography Open Database"}, "ground_state": {"method": "r²SCAN+rVV10", "program": "dft", "energy_above_hull_meV_per_atom": 251, "magnetic_order": "none"}, "notes_on_the_results": {"notes": ["Holes, whose edge lies at the zone-boundary point k = (0.5, 0, 0): 0.78 mₑ along b, 34.0 along a and over 390 along c, with a harmonic mean of 2.29. Their density-of-states mass, with all bands and valleys, is 6.70 mₑ. Two bands meet at the edge, to within 5 meV."], "on_the_method": {"known_error": "We have no test on bands as narrow as its electrons', whose masses depend strongly on the functional, and whose real carriers often hop as small polarons, while in our tests the holes' masses of nine semiconductors were 13% off HSE06's."}}, "run_times": {"this_property": ["r²SCAN+rVV10 single point with band energies, 6 runs (72 atoms, 12 k-points): from 11 s (bands at 2 k-points) to 4.6 min (bands at 320 k-points) on 16 vCPUs (AMD EPYC), summing to 13 min.", "BoltzTraP2, band interpolation and Boltzmann transport (72 atoms, 12 bands, 281 irreducible k-points): 4 s on 4 vCPUs (AMD EPYC).", "Together these used 3.4 vCPU-hours."]}}